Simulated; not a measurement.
{"series": "Guests put into the same voids of amorphous Ni₅₀Zr₅₀, in which only the guest changes", "guest": "Cu", "host": "amorphous Ni₅₀Zr₅₀", "what": "One extra Cu atom, put in turn into each cell's roomiest void and the roomiest that lies 4.5 Å or more from that, and the lowest way that was found out of the place in which it comes to rest. That can be the site of a host atom, which it has pushed away. These are single hops, often uphill or with neighbours moving too, and not a path across the film.", "method": "Plane-wave PAW DFT in our DFT code, in neutral cells at the host's own lattice, with a Gaussian smearing of 0.1 eV and no vibrational terms. r²SCAN relaxed the atoms to about 0.025 eV/Å, and ran climbing-image elastic bands to 0.06, at the one k-point (¼, ¼, ¼) and without the program's default test that a top has only one unstable direction. Its energies are single points with a search for lower electronic states, on a shifted 2×2×2 mesh, with a smooth cutoff centred on 510 eV, and are extrapolated to no smearing. PBEsol and RPBE have the same structures, scaled to the host's volume in that functional, with no relaxation or search of their own, so a very low barrier can come out negative. They start from r²SCAN's state, or for a foreign guest from V to Ni afresh, with a moment on it.", "search": "The learned potential PET-MAD-S 1.6 let the guest fall, up to six times, to any lower state that it found within 2 Å or behind a barrier under 0.3 eV. It then pulled it in up to 16 directions until it rested in a well 2 Å or more away, and relaxed up to six of those paths. r²SCAN ran up to four of the lowest. From r²SCAN's start, the learned potential PET-MAD then made bands to up to 32 points around the guest, and r²SCAN ran up to three of the lowest. Where r²SCAN met a lower start, both searches proposed again from there, for up to six rounds in all. r²SCAN's lowest band from the last start that moves the guest 1.8 Å or more is given, with any that ends in a well preferred.", "definitions": "The solution energy is the cell's with the guest, less the host's and that of an atom of the guest's element. Where the host relaxed to a lower state once the guest was taken out, that state is the reference (host_settled_by_eV). The barrier is the path's top over its start, and the top over the element is the sum of those two. Any settling of the glass along the path counts in its top and end. An element's reference is its crystal, relaxed in each functional: face-centred cubic Cu. A rate is (kT/h) exp(−barrier/kT), with that prefactor assumed, for a guest that is already at the start. It ignores the hop back, and so is no rate of diffusion. Neighbours lie within 0.45 Å of the sum of the two covalent radii. Charges and volumes are Bader's, and are null where the program warned of unstable basins at or beside the guest, and for Be, whose charges proved erratic. Moments are Hirshfeld's, and in a host that is otherwise no magnet a small one on the cell alone may be an artefact. atoms_near lists those within 3.6 Å of the guest, by their x, y and z from it in Å. band is at the one k-point, and gives each image's distance of the guest from its start in Å, and its energy in eV. Of the other bands, an unfinished one was usually stopped as too high, so its top is no saddle, and one to no well ends under 0.05 eV below its top. band's_warnings are the program's own codes. estimated_change_at_a_relaxed_volume_eV comes from the pressures and the bulk modulus, and isn't included in any value.", "lab_check": "This missed its check. In 16 scored cases in glasses of metals alone, the main method's mean barrier was on average 48% from the measured activation energy of diffusion (Hahn et al., 1987; Dörner and Mehrer, 1991; Sharma et al., 1994; Faupel et al., 2003; Rigoni et al., 2024), and too low in all, where our mark was 20%. So these single hops' barriers and rates shouldn't be taken for those of long-range diffusion. Changes between guests in one glass were off by a mean of 0.18 eV, or 65% of their measured size, and 8 of the 8 over 0.3 eV had the right sign. Ag's mean barrier in CuZr was 32% over a doubtful measurement that we had set aside beforehand. No solution energy was checked.", "known_errors": "Sites differ, so in nitrides and carbides a case's mean solution energy has a standard error of about 0.24 eV (34% of its typical size), and its mean barrier one of 0.23 eV (18%). In other hosts those are 0.16 eV (26%) and 0.18 eV (16%). A missed path leaves a barrier too high, and a missed site leaves a solution energy too high and usually its barrier too low. A settling of the glass that no run exposed counts as binding, and leaves a solution energy too low. The later rounds of the search lowered the first round's top by over 0.1 eV in 161 of 791 voids. In 5% of hops the motion across the top is chiefly the host's, so the barrier of the guest's own step may differ. In 15 cases, a search twice as hard from another seed moved 90 solution energies by a mean of 0.24 eV (31% of their mean size): 22 down and 14 up by over 0.1 eV, and at worst by 2.0. It moved 88 barriers by a mean of 0.29 eV (22% of their mean size): 22 down and 24 up by over 0.1 eV, and at worst by 2.5. It moved those 15 cases' mean barriers by a mean of 0.16 eV (12% of their mean size). Going from the one k-point to the mesh moved 1309 barriers of voids and vacancies by a mean of 0.05 eV (5% of their mean size), and a 3×3×3 mesh then moved 16 voids' barriers by a mean of 0.02 eV (1% of their mean size). VASP's r²SCAN, on the same structures, differed from 23 barriers by a mean of 0.005 eV (0.5% of their mean size). The test of a top's order left 13 voids' barriers unchanged, 12 of them in metallic glasses. Three more, in trial cells of nitrides, gave no comparison, as the repeat found a lower start. No larger cell was tried.", "the_host": {"cells": "3 periodic cells with no surface, chosen from four or five for a low energy and no strong Bragg peak, though so small a cell can be partly ordered or demixed. Learned potentials quenched them from the melt (NEP89, under 1 GPa, at about 1, 20 and 30 K/ps). The learned PET-MAD-S 1.6 annealed each briefly and kept whichever of 380 or more local disturbances, swaps of unlike atoms among them, lowered it, and r²SCAN relaxed it to about zero stress. Such a glass can still settle further, and a deposited film can be more porous, less pure or crystalline.", "atoms_in_a_cell": {"Ni": 50, "Zr": 50}, "in_r²SCAN_without_spin": {"density_g_cm3": 7.52, "one_cell's_rough_bulk_modulus_GPa": 140, "states_at_the_Fermi_level_per_eV_and_atom": 0.84, "mean_Bader_charges_e": {"Ni": -1.28, "Zr": 1.28}}}, "over_the_voids": {"solution_energy_eV": {"count": 6, "mean": {"r²SCAN": 0.15, "PBEsol": 0.17, "RPBE": 0.15}, "r²SCAN's_range": [-0.22, 0.46], "r²SCAN's_standard_error": 0.1, "methods'_agreement_beyond_0.05_eV": {"on_each_member's_sign": {"agree": 5, "disagree": 0, "too_close_to_tell": 1}, "on_each_pair's_order": {"agree": 15, "disagree": 0}}}, "barrier_eV": {"count": 6, "mean": {"r²SCAN": 0.72, "PBEsol": 0.71, "RPBE": 0.67}, "r²SCAN's_range": [0.45, 1.14], "r²SCAN's_standard_error": 0.1, "methods'_agreement_beyond_0.05_eV": {"on_each_member's_sign": {"agree": 6, "disagree": 0}, "on_each_pair's_order": {"agree": 12, "disagree": 0, "too_close_to_tell": 3}}}, "top_over_the_element_eV": {"count": 6, "r²SCAN's_range": [0.65, 1.02], "r²SCAN's_standard_error": 0.05, "methods'_agreement_beyond_0.05_eV": {"on_each_member's_sign": {"agree": 6, "disagree": 0}, "on_each_pair's_order": {"agree": 10, "disagree": 0, "too_close_to_tell": 5}}}}, "voids": [{"cell": 1, "solution_energy_eV": {"r²SCAN": -0.05, "PBEsol": -0.06, "RPBE": -0.02}, "barrier_eV": {"r²SCAN": 0.7, "PBEsol": 0.74, "RPBE": 0.67}, "top_over_the_element_eV": {"r²SCAN": 0.65, "PBEsol": 0.68, "RPBE": 0.65}, "end_over_start_eV": {"r²SCAN": 0.2, "PBEsol": 0.19, "RPBE": 0.17}, "log10_of_the_hop's_rate_per_s": {"100 °C": {"r²SCAN": 3.4, "PBEsol": 3.0, "RPBE": 3.8, "spread": 0.8}, "400 °C": {"r²SCAN": 7.9, "PBEsol": 7.6, "RPBE": 8.1, "spread": 0.5}}, "in_r²SCAN": {"start's_distance_from_the_void_Å": 0.5, "at_the_start": {"neighbours": {"Ni": {"count": 5, "shortest_Å": 2.38, "mean_Å": 2.53}, "Zr": {"count": 6, "shortest_Å": 2.59, "mean_Å": 2.9}}, "charge_e": -0.64, "volume_Å³": 14.4, "moment_μB": 0.0, "atoms_near": "Ni -1.57 -1.34 1.18; Ni 2.10 -0.89 -0.70; Ni -2.18 0.68 -0.95; Zr -0.12 2.50 -0.67; Zr 1.36 -0.83 2.08; Ni 0.14 -2.62 -0.23; Zr 0.00 -0.08 -2.72; Ni 0.52 1.85 1.99; Zr -1.93 1.05 1.91; Ni 2.08 1.22 -1.96; Zr -2.27 -1.97 -1.21; Zr 2.85 1.58 0.64"}, "host_atoms_displaced_over_1_Å_at_the_start": {}, "rise_in_the_cell's_pressure_on_insertion_GPa": 1.03, "estimated_change_at_a_relaxed_volume_eV": {"solution_energy": -0.04, "barrier": -0.02}, "at_the_top": {"neighbours": {"Ni": {"count": 4, "shortest_Å": 2.36, "mean_Å": 2.49}, "Zr": {"count": 6, "shortest_Å": 2.61, "mean_Å": 2.97}}, "charge_e": -0.57, "volume_Å³": 15.8, "moment_μB": 0.0, "atoms_near": "Ni 1.50 -1.69 -0.67; Ni -1.18 1.32 -1.75; Ni 0.39 0.07 2.47; Zr -1.12 2.00 1.24; Ni -0.56 -2.55 0.11; Zr -1.07 -1.28 -2.11; Zr 2.59 0.18 1.10; Zr 0.92 2.67 -1.18; Ni 2.74 0.17 -1.52; Zr -1.91 -1.01 2.37; Ni 1.43 2.60 1.40; Zr 1.07 -2.61 1.95; Ni -2.81 -2.07 -0.33"}, "moving_most_across_the_top": "the guest", "at_the_end": {"neighbours": {"Ni": {"count": 5, "shortest_Å": 2.46, "mean_Å": 2.51}, "Zr": {"count": 6, "shortest_Å": 2.62, "mean_Å": 2.91}}, "charge_e": -0.65, "volume_Å³": 15.2, "moment_μB": 0.0}, "jump_Å": 2.37, "neighbours_left_behind": 5, "other_atoms_that_moved_over_1_Å": ["Ni 2.5"], "band": [[0.0, 0.0], [0.2, 0.08], [0.5, 0.16], [0.7, 0.18], [0.9, 0.32], [1.1, 0.59], [1.5, 0.67], [2.2, 0.49], [2.4, 0.35], [2.4, 0.25]], "other_bands'_tops_eV": ["1.17", "1.12 (unfinished)", "1.15 (unfinished)", "1.17 (unfinished)", "1.17 (unfinished)"], "moved_with_spin": false, "rise_in_the_cell's_pressure_from_start_to_top_GPa": 0.21}}, {"cell": 1, "solution_energy_eV": {"PBEsol": 0.38, "RPBE": 0.35}, "barrier_eV": {"RPBE": 0.41}, "top_over_the_element_eV": {"PBEsol": 0.72, "RPBE": 0.75}, "end_over_start_eV": {"PBEsol": -0.37, "RPBE": -0.32}, "log10_of_the_hop's_rate_per_s": {"100 °C": {"r²SCAN": 6.3, "PBEsol": 8.3, "RPBE": 7.4, "spread": 2.0}, "400 °C": {"r²SCAN": 9.5, "PBEsol": 10.6, "RPBE": 10.1, "spread": 1.1}}, "in_r²SCAN": {"start's_distance_from_the_void_Å": 1.2, "at_the_start": {"neighbours": {"Ni": {"count": 4, "shortest_Å": 2.38, "mean_Å": 2.5}, "Zr": {"count": 7, "shortest_Å": 2.57, "mean_Å": 2.96}}, "charge_e": -0.72, "volume_Å³": 15.6, "moment_μB": 0.0, "atoms_near": "Ni 1.46 1.85 0.35; Ni 0.50 0.65 2.32; Ni -0.42 -1.68 -1.85; Zr -2.48 -0.66 0.10; Zr 1.99 -0.03 -1.70; Ni 1.31 -2.28 -0.25; Zr 0.09 -1.94 1.99; Zr -1.10 2.45 1.31; Zr -0.13 2.47 -1.68; Ni -2.54 1.71 -0.87; Zr 2.91 -0.31 1.57; Zr -1.63 0.53 -3.02"}, "host_atoms_displaced_over_1_Å_at_the_start": {"Zr": 1}, "rise_in_the_cell's_pressure_on_insertion_GPa": 1.32, "estimated_change_at_a_relaxed_volume_eV": {"solution_energy": -0.06, "barrier": 0.02}, "at_the_top": {"neighbours": {"Ni": {"count": 4, "shortest_Å": 2.36, "mean_Å": 2.58}, "Zr": {"count": 7, "shortest_Å": 2.59, "mean_Å": 3.03}}, "charge_e": -0.62, "volume_Å³": 15.9, "moment_μB": 0.0, "atoms_near": "Ni 1.73 -1.61 -0.08; Ni -0.79 0.49 -2.23; Ni 0.40 1.24 2.20; Zr -2.30 0.83 0.86; Zr 2.00 0.82 -1.50; Zr 0.07 -1.32 2.34; Ni 1.39 2.61 0.49; Ni -2.00 -2.27 0.90; Zr -0.38 3.01 -1.24; Zr -2.66 -1.31 -1.52; Zr -0.16 -3.28 -0.63; Zr 2.87 0.44 1.70"}, "moving_most_across_the_top": "the guest", "at_the_end": {"neighbours": {"Ni": {"count": 3, "shortest_Å": 2.31, "mean_Å": 2.5}, "Zr": {"count": 6, "shortest_Å": 2.59, "mean_Å": 2.73}}, "charge_e": -1.11, "volume_Å³": 17.3, "moment_μB": 0.0}, "jump_Å": 2.64, "neighbours_left_behind": 7, "other_atoms_that_moved_over_1_Å": ["Ni 2.0", "Zr 1.7", "Zr 1.2", "Ni 1.2"], "band": [[0.0, 0.0], [0.3, 0.07], [0.5, 0.05], [0.6, 0.19], [0.6, 0.17], [0.5, 0.1], [0.4, 0.21], [0.8, 0.41], [1.8, -0.01], [2.1, -0.19], [2.6, -0.37]], "other_bands'_tops_eV": ["0.72", "0.74", "0.74", "0.84 (unfinished)", "0.95 (unfinished)"], "moved_with_spin": false, "rise_in_the_cell's_pressure_from_start_to_top_GPa": -0.17}}, {"cell": 2, "solution_energy_eV": {"r²SCAN": -0.22, "PBEsol": -0.25, "RPBE": -0.23}, "barrier_eV": {"r²SCAN": 1.14, "PBEsol": 1.24, "RPBE": 1.16}, "top_over_the_element_eV": {"r²SCAN": 0.92, "PBEsol": 0.99, "RPBE": 0.93}, "end_over_start_eV": {"r²SCAN": 1.0, "PBEsol": 1.1, "RPBE": 1.03}, "log10_of_the_hop's_rate_per_s": {"100 °C": {"r²SCAN": -2.5, "PBEsol": -3.8, "RPBE": -2.8, "spread": 1.3}, "400 °C": {"r²SCAN": 4.6, "PBEsol": 3.9, "RPBE": 4.4, "spread": 0.7}}, "in_r²SCAN": {"start's_distance_from_the_void_Å": 2.7, "at_the_start": {"neighbours": {"Ni": {"count": 3, "shortest_Å": 2.32, "mean_Å": 2.46}, "Zr": {"count": 6, "shortest_Å": 2.66, "mean_Å": 2.81}}, "volume_Å³": 16.5, "moment_μB": 0.0, "atoms_near": "Ni -1.38 -0.13 -1.87; Ni -0.71 -1.51 1.75; Ni -0.77 2.50 -0.27; Zr -1.02 1.38 2.03; Zr 1.13 -0.56 -2.39; Zr 1.91 1.90 -0.36; Zr 1.82 -0.79 1.88; Zr -0.85 -2.70 -0.71; Zr -3.12 -0.07 0.29; Ni 1.80 -2.43 -0.89; Ni 0.23 1.78 -2.68"}, "host_atoms_displaced_over_1_Å_at_the_start": {"Ni": 1}, "rise_in_the_cell's_pressure_on_insertion_GPa": 0.89, "estimated_change_at_a_relaxed_volume_eV": {"solution_energy": -0.03, "barrier": -0.04}, "at_the_top": {"neighbours": {"Ni": {"count": 4, "shortest_Å": 2.27, "mean_Å": 2.53}, "Zr": {"count": 7, "shortest_Å": 2.51, "mean_Å": 2.95}}, "charge_e": -0.75, "volume_Å³": 15.9, "moment_μB": 0.0, "atoms_near": "Ni 0.70 -0.39 2.12; Ni -0.04 1.70 -1.66; Zr 0.05 -1.87 -1.67; Ni -2.07 -1.43 0.02; Zr 0.07 2.54 1.00; Zr -2.48 1.26 -0.47; Zr 2.74 0.45 0.80; Ni 2.03 -2.13 0.44; Zr -1.70 -0.28 2.44; Zr -0.31 -2.89 1.42; Zr 1.75 0.58 -2.93; Ni 2.79 -1.30 -1.73"}, "moving_most_across_the_top": "Ni, 2.3 Å from the guest", "at_the_end": {"neighbours": {"Ni": {"count": 4, "shortest_Å": 2.34, "mean_Å": 2.55}, "Zr": {"count": 6, "shortest_Å": 2.54, "mean_Å": 2.82}}, "charge_e": -0.74, "volume_Å³": 15.8, "moment_μB": 0.0}, "jump_Å": 1.89, "neighbours_left_behind": 3, "other_atoms_that_moved_over_1_Å": ["Ni 1.6", "Ni 1.3"], "band": [[0.0, 0.0], [0.1, 0.1], [0.3, 0.47], [0.7, 0.97], [1.3, 1.17], [1.6, 1.16], [1.7, 1.17], [1.8, 1.14], [1.8, 1.02], [1.9, 0.94]], "other_bands'_tops_eV": ["1.61", "1.42 (unfinished)", "1.58 (unfinished)", "1.59 (unfinished)", "1.95 (unfinished)"], "moved_with_spin": false, "rise_in_the_cell's_pressure_from_start_to_top_GPa": 0.5}}, {"cell": 2, "solution_energy_eV": {"r²SCAN": 0.13, "PBEsol": 0.17, "RPBE": 0.17}, "barrier_eV": {"r²SCAN": 0.76, "PBEsol": 0.74, "RPBE": 0.68}, "top_over_the_element_eV": {"r²SCAN": 0.89, "PBEsol": 0.91, "RPBE": 0.85}, "end_over_start_eV": {"PBEsol": 0.33, "RPBE": 0.36}, "log10_of_the_hop's_rate_per_s": {"100 °C": {"r²SCAN": 2.6, "PBEsol": 2.9, "RPBE": 3.7, "spread": 1.1}, "400 °C": {"r²SCAN": 7.4, "PBEsol": 7.6, "RPBE": 8.0, "spread": 0.6}}, "in_r²SCAN": {"start's_distance_from_the_void_Å": 0.5, "at_the_start": {"neighbours": {"Ni": {"count": 4, "shortest_Å": 2.46, "mean_Å": 2.63}, "Zr": {"count": 7, "shortest_Å": 2.47, "mean_Å": 2.84}}, "charge_e": -1.04, "volume_Å³": 17.0, "moment_μB": 0.0, "atoms_near": "Ni -2.44 -0.33 -0.02; Zr -0.67 2.23 -0.81; Zr 2.37 -0.79 0.35; Ni 0.74 -0.09 2.47; Ni 1.94 1.69 -0.64; Zr -0.77 -2.05 1.59; Zr -0.43 -1.94 -1.87; Ni -1.70 0.19 -2.24; Zr -1.87 0.93 2.08; Zr 1.37 0.52 -2.86; Zr 1.35 2.50 1.73"}, "host_atoms_displaced_over_1_Å_at_the_start": {}, "rise_in_the_cell's_pressure_on_insertion_GPa": 0.99, "estimated_change_at_a_relaxed_volume_eV": {"solution_energy": -0.03, "barrier": -0.01}, "at_the_top": {"neighbours": {"Ni": {"count": 2, "shortest_Å": 2.32, "mean_Å": 2.45}, "Zr": {"count": 6, "shortest_Å": 2.55, "mean_Å": 2.79}}, "charge_e": -0.98, "volume_Å³": 17.6, "moment_μB": 0.0, "atoms_near": "Ni 0.72 -1.28 1.80; Zr -1.00 1.24 -1.99; Zr 1.90 -1.55 -0.76; Ni 1.57 1.00 -1.78; Zr -2.39 0.31 1.06; Zr 1.15 2.33 0.56; Zr -1.16 -2.65 0.36; Ni -2.65 -0.86 -1.20; Zr 0.00 1.06 3.22; Ni -1.59 -1.49 2.76"}, "moving_most_across_the_top": "the guest", "at_the_end": {"neighbours": {"Ni": {"count": 4, "shortest_Å": 2.32, "mean_Å": 2.5}, "Zr": {"count": 6, "shortest_Å": 2.55, "mean_Å": 2.77}}, "charge_e": -0.91, "volume_Å³": 15.7, "moment_μB": 0.0}, "jump_Å": 3.78, "neighbours_left_behind": 7, "other_atoms_that_moved_over_1_Å": ["Ni 1.1", "Ni 1.1", "Ni 1.0"], "band": [[0.0, 0.0], [0.5, 0.35], [1.4, 0.79], [2.0, 0.69], [2.3, 0.76], [2.4, 0.73], [2.7, 0.65], [3.2, 0.39], [3.5, 0.44], [3.6, 0.33], [3.8, 0.29]], "other_bands'_tops_eV": ["0.79", "0.79", "0.67 (to no well)", "0.67 (to no well)", "1.22 (unfinished)"], "moved_with_spin": false, "rise_in_the_cell's_pressure_from_start_to_top_GPa": 0.13}}, {"cell": 3, "solution_energy_eV": {"r²SCAN": 0.46, "PBEsol": 0.44, "RPBE": 0.4}, "barrier_eV": {"r²SCAN": 0.45, "PBEsol": 0.37, "RPBE": 0.36}, "top_over_the_element_eV": {"r²SCAN": 0.91, "PBEsol": 0.8, "RPBE": 0.76}, "end_over_start_eV": {"r²SCAN": -0.16, "PBEsol": -0.08, "RPBE": -0.08}, "log10_of_the_hop's_rate_per_s": {"100 °C": {"r²SCAN": 6.8, "PBEsol": 8.0, "RPBE": 8.0, "spread": 1.2}, "400 °C": {"r²SCAN": 9.8, "PBEsol": 10.4, "RPBE": 10.4, "spread": 0.6}}, "host_settled_by_eV": {"r²SCAN": 0.11}, "in_r²SCAN": {"start's_distance_from_the_void_Å": 0.2, "at_the_start": {"neighbours": {"Ni": {"count": 3, "shortest_Å": 2.29, "mean_Å": 2.43}, "Zr": {"count": 6, "shortest_Å": 2.53, "mean_Å": 2.72}}, "charge_e": -1.0, "volume_Å³": 15.8, "moment_μB": 0.0, "atoms_near": "Ni -2.26 0.25 -0.30; Ni -0.57 1.58 -1.86; Ni 1.95 -1.56 -0.23; Zr -0.61 -2.30 0.83; Zr -0.02 2.43 0.91; Zr 2.12 0.81 -1.33; Zr 1.68 0.08 2.05; Zr -0.43 -1.08 -2.43; Zr -2.06 0.26 2.48; Ni -2.32 -2.44 -1.26"}, "host_atoms_displaced_over_1_Å_at_the_start": {}, "rise_in_the_cell's_pressure_on_insertion_GPa": 1.17, "estimated_change_at_a_relaxed_volume_eV": {"solution_energy": -0.05, "barrier": 0.01}, "at_the_top": {"neighbours": {"Ni": {"count": 3, "shortest_Å": 2.36, "mean_Å": 2.56}, "Zr": {"count": 7, "shortest_Å": 2.51, "mean_Å": 2.85}}, "charge_e": -0.97, "volume_Å³": 16.9, "moment_μB": 0.0, "atoms_near": "Ni 1.63 -1.29 1.11; Ni 0.95 -0.32 -2.29; Zr 1.29 2.00 -0.79; Zr -1.64 -1.35 1.43; Zr -1.54 -0.22 -2.16; Zr 0.85 0.92 2.49; Ni -2.72 0.75 -0.03; Zr -1.26 2.58 1.02; Zr 0.55 -2.76 -1.21; Ni -1.40 2.44 -1.61; Zr 3.11 -0.65 -1.03"}, "moving_most_across_the_top": "the guest", "at_the_end": {"neighbours": {"Ni": {"count": 3, "shortest_Å": 2.36, "mean_Å": 2.48}, "Zr": {"count": 8, "shortest_Å": 2.66, "mean_Å": 2.97}}, "charge_e": -1.0, "volume_Å³": 18.0, "moment_μB": 0.0}, "jump_Å": 2.68, "neighbours_left_behind": 4, "other_atoms_that_moved_over_1_Å": ["Ni 2.5", "Ni 1.1"], "band": [[0.0, 0.0], [0.2, 0.13], [0.6, 0.21], [0.9, 0.36], [0.9, 0.4], [1.3, 0.5], [1.6, 0.43], [1.9, 0.33], [2.1, 0.18], [2.4, -0.02], [2.7, -0.12]], "other_bands'_tops_eV": ["0.80", "0.80", "0.75 (unfinished)", "1.01 (unfinished)", "1.34 (unfinished)"], "moved_with_spin": false, "rise_in_the_cell's_pressure_from_start_to_top_GPa": -0.11}}, {"cell": 3, "solution_energy_eV": {"r²SCAN": 0.26, "PBEsol": 0.31, "RPBE": 0.26}, "barrier_eV": {"r²SCAN": 0.76, "PBEsol": 0.81, "RPBE": 0.75}, "top_over_the_element_eV": {"r²SCAN": 1.02, "PBEsol": 1.12, "RPBE": 1.01}, "end_over_start_eV": {"PBEsol": 0.2, "RPBE": 0.27}, "log10_of_the_hop's_rate_per_s": {"100 °C": {"r²SCAN": 2.6, "PBEsol": 1.9, "RPBE": 2.7, "spread": 0.8}, "400 °C": {"r²SCAN": 7.4, "PBEsol": 7.1, "RPBE": 7.5, "spread": 0.4}}, "host_settled_by_eV": {"r²SCAN": 0.12}, "in_r²SCAN": {"start's_distance_from_the_void_Å": 0.9, "at_the_start": {"neighbours": {"Ni": {"count": 4, "shortest_Å": 2.39, "mean_Å": 2.6}, "Zr": {"count": 7, "shortest_Å": 2.6, "mean_Å": 2.9}}, "charge_e": -0.8, "volume_Å³": 15.9, "moment_μB": 0.0, "atoms_near": "Ni 1.66 1.25 1.18; Ni 0.12 2.50 -0.26; Zr 0.26 -1.23 -2.28; Zr -2.29 1.27 -0.02; Ni -1.77 -0.42 1.95; Zr 0.96 -1.15 2.22; Ni -2.14 -0.61 -1.76; Zr -1.39 -2.51 0.31; Zr 2.95 -0.67 -0.38; Ni 1.33 -2.79 0.16; Zr -0.52 2.00 2.47; Zr -0.27 1.62 -2.78"}, "host_atoms_displaced_over_1_Å_at_the_start": {"Ni": 1, "Zr": 1}, "rise_in_the_cell's_pressure_on_insertion_GPa": 1.24, "estimated_change_at_a_relaxed_volume_eV": {"solution_energy": -0.06, "barrier": -0.02}, "at_the_top": {"neighbours": {"Ni": {"count": 3, "shortest_Å": 2.23, "mean_Å": 2.41}, "Zr": {"count": 6, "shortest_Å": 2.49, "mean_Å": 2.74}}, "charge_e": -1.0, "volume_Å³": 15.9, "moment_μB": 0.0, "atoms_near": "Ni -1.66 0.89 1.20; Ni -0.02 -0.43 2.39; Zr 2.35 0.81 -0.14; Ni 0.52 1.30 -2.14; Zr -2.01 -0.11 -1.71; Zr -1.30 -2.35 0.22; Zr 0.94 -1.35 -2.18; Zr 1.64 -2.08 1.09; Zr -0.79 2.85 -0.61; Ni 2.14 0.58 2.59; Zr 0.09 2.33 2.66"}, "moving_most_across_the_top": "Ni, 3.8 Å from the guest", "at_the_end": {"neighbours": {"Ni": {"count": 4, "shortest_Å": 2.29, "mean_Å": 2.57}, "Zr": {"count": 7, "shortest_Å": 2.54, "mean_Å": 2.85}}, "charge_e": null, "moment_μB": 0.0}, "jump_Å": 2.64, "neighbours_left_behind": 6, "other_atoms_that_moved_over_1_Å": ["Zr 1.4", "Zr 1.4", "Ni 1.2", "Ni 1.1"], "band": [[0.0, 0.0], [0.4, 0.21], [1.2, 0.34], [1.6, 0.4], [2.1, 0.52], [2.4, 0.59], [2.5, 0.8], [2.6], [2.6, 0.76], [2.6, 0.53], [2.6, 0.34]], "other_bands'_tops_eV": ["0.97", "1.06", "1.18", "1.13 (unfinished)", "1.26 (unfinished)"], "moved_with_spin": false, "rise_in_the_cell's_pressure_from_start_to_top_GPa": 0.23}}], "run_times": ["a search for paths on the learned potential PET-MAD-S 1.6 (101 atoms): 2,468 s on 16 vCPUs (AMD EPYC).", "r²SCAN relaxations and elastic bands in our DFT code, for a guest in a void, 12 runs (101 atoms): 60 to 193 s each on one H200.", "searches for saddles and their ends with the learned potential PET-MAD, and not DFT, 6 runs (101 atoms): 1,828 to 3,842 s each on 16 vCPUs (AMD EPYC, Intel Xeon).", "searches for lower electronic states, and single points in r²SCAN, PBEsol and RPBE, in our DFT code, 11 runs (100 to 101 atoms): 38 to 126 s each on one H200.", "r²SCAN relaxation of an element's crystal in our DFT code (1 atoms): 9 s on 8 vCPUs (AMD EPYC).", "PBEsol relaxation of an element's crystal in our DFT code (1 atoms): 7 s on 8 vCPUs (AMD EPYC).", "RPBE relaxation of an element's crystal in our DFT code (1 atoms): 8 s on 8 vCPUs (AMD EPYC)."]}